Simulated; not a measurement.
{"material": "amorphous Zr₅₃Hf₃₂Si₁₅ oxynitride with 38% N", "nominal_atomic_percent": {"Hf": 11.94, "N": 23.82, "O": 38.87, "Si": 5.6, "Zr": 19.77}, "how_its_cells_were_made": "The learned potential PET-MAD-S 1.6 cooled 6 melts of about 101 atoms (starting temperature 4200 to 4500 K) at 91 to 99 K/ps, with its pressure corrected to DFT's, to 45% of their starting temperature, and then to 300 K in a few ps. VASP, in r²SCAN+rVV10 without spin, then relaxed each glass's atoms and volume at 0 K. Springs kept the hot anions from pairing. So fast a quench leaves more disorder than a real glass has, and the composition may really crystallise or unmix.", "cells": 6, "density": {"method": "The volume that VASP's r²SCAN+rVV10 gave after the learned potential's quench.", "known_error": "It was 4% from the measured density (root mean square) in 45 oxide glasses and dense films.", "g_per_cm3": 6.61}, "thermal_conductivity": {"method": "Calculated by the harmonic theory of Allen and Feldman, in r²SCAN+rVV10 without spin, by our plane-wave PAW DFT code. That relaxed each cell's atoms again at its volume, to 0.003 eV/Å, and found its force constants by perturbation theory, at 500 eV and Γ. They were interpolated to 4×4×4 wavevectors, with the long-ranged forces of the Born charges. A mode's diffusivity sums its couplings to the others by the heat flux, and we gave that sum's delta function a Gaussian's standard deviation of 1.2 meV, which is four spacings of the lower half of the modes. The modes have Bose–Einstein statistics, and the structure is frozen at every temperature. Anharmonicity, the long free paths of sound waves, any electrons' heat and a film's interfaces are left out.", "known_error": "It usually reads low, and it failed its check on films. For about 55 bulk oxide glasses at room temperature, it gave a median 0.8 of the measured value, and 0.65 to 1.1 for eight in ten. About a quarter of those were measured as diffusivities, which we multiplied by our own heat capacities. For 19 oxide and nitride films the median was 0.8 too, but that range was 0.5 to 1.6, and it predicted the changes between one laboratory's films no better than assuming none. In–Zn and In–Ga–Zn oxides read 0.45 to 0.75, and no oxide of Hf or Zr could be checked. Other temperatures are nearly unchecked, and the cold values can be much lower still, as Si₃N₄'s was at 100 K.", "numerical_tests": "In tests on three to fourteen oxide cells each, other k-points, a higher cutoff or HSE06 moved the value at 300 K by under 2%. Twice the atoms moved Al₂O₃'s by 2%, and SiO₂'s by −1 ± 8%. VASP's force constants, with our own sum, agreed within 3% in two cells.", "cautions": ["Some of these results are doubtful; see the notes after them."], "at_300_k_w_per_m_k": 0.854, "its_standard_error_over_the_cells": 0.02, "by_cell_at_300_k_w_per_m_k": {"1": 0.83, "2": 0.838, "3": 0.852, "4": 0.884, "5": 0.805, "6": 0.916}, "thermal_diffusivity_at_300_k_mm2_per_s": 0.359, "by_temperature_w_per_m_k": {"100 K": 0.409, "150 K": 0.574, "200 K": 0.699, "250 K": 0.789, "300 K": 0.854, "400 K": 0.937, "500 K": 0.984, "600 K": 1.01}, "notes_on_the_results": {"cautions": ["In cells 3 and 5, some interpolated modes away from Γ are imaginary, and are left out."]}}, "minimum_thermal_conductivity": {"method": "Cahill and Pohl's formula, for comparison, with the speeds of sound from Voigt's averages of VASP's r²SCAN+rVV10 elastic constants. For those a learned potential proposed how the ions follow a strain.", "known_error": "For about 75 oxides and nitrides, the value at 300 K was a median 1.0 times the measured one, and 0.7 to 1.6 for eight in ten. Such cells' Young's moduli average about a fifth under the measured ones, so the speeds are probably a tenth low.", "longitudinal_and_transverse_speeds_km_per_s": [5.4, 2.86], "at_300_k_w_per_m_k": 1.0, "at_high_temperature_w_per_m_k": 1.1}, "thermodynamics": {"method": "Our harmonic sums over the same r²SCAN+rVV10 modes of our DFT code, at constant volume.", "known_error": "They weren't checked against measurements. They leave out anharmonicity, expansion, the glass transition and the configurational entropy.", "heat_capacity_j_per_g_k": {"100 K": 0.143, "150 K": 0.219, "200 K": 0.279, "250 K": 0.326, "300 K": 0.36, "400 K": 0.406, "500 K": 0.433, "600 K": 0.45}, "vibrational_entropy_at_300_k_j_per_k_and_mole_of_atoms": 18.6, "zero_point_energy_mev_per_atom": 73.9}, "vibrations": {"method": "Our sums over the same harmonic r²SCAN+rVV10 modes and Allen–Feldman diffusivities of our DFT code, with the cells pooled. A participation ratio is 1 where all atoms share a mode's energy equally.", "known_error": "They weren't checked against measurements. In four cells of various glasses, VASP's wavenumbers agreed within about 5 cm⁻¹ (root mean square). So small a cell describes the lowest band poorly, and overstates a localised mode's participation ratio.", "columns": ["per cent of the modes", "their mean diffusivity in mm²/s", "per cent of the conductivity at 300 K", "their mean participation ratio at Γ", "per cent of the infrared intensity at Γ, by the Born charges of every cell"], "by_wavenumber_per_cm": {"0 to 100": [7.7, 0.623, 18.2, 0.21, 1.0], "100 to 200": [17.7, 0.405, 26.3, 0.29, 4.2], "200 to 300": [15.7, 0.331, 17.7, 0.37, 14.2], "300 to 400": [13.9, 0.292, 12.3, 0.37, 21.4], "400 to 500": [13.6, 0.317, 11.4, 0.34, 21.4], "500 to 600": [11.4, 0.294, 7.4, 0.3, 16.2], "600 to 700": [6.9, 0.321, 4.0, 0.28, 5.7], "700 to 800": [5.9, 0.224, 1.9, 0.17, 5.6], "800 to 900": [3.6, 0.114, 0.5, 0.08, 4.1], "900 to 1000": [2.7, 0.097, 0.2, 0.06, 4.1], "1000 to 1100": [0.8, 0.1, 0.1, 0.04, 2.0]}}, "dielectric_response": {"method": "Perturbation theory in r²SCAN+rVV10 by our DFT code, on a shifted 2×2×2 mesh, with the ions' part from the harmonic modes at Γ. One soft mode can dominate that part in a cell, so these are medians over every cell.", "known_error": "These weren't themselves checked against measurements. In 356 oxide cells both constants were a median 2% above those of a method in VASP, whose static constant erred by about 25% against measured oxides. That one was 1.6 to 1.8 times too high for five of nine films with much La or Zr, and only 0.4 to 0.6 of the four highest measured constants, those of Nb₂O₅, SrTa₂O₆, LaLuO₃ and a bismuth borate.", "electronic_dielectric_constant": 5.52, "static_dielectric_constant": 23.1, "mean_born_charges_e": {"Hf": 4.85, "N": -3.18, "O": -2.62, "Si": 3.46, "Zr": 5.04}}, "run_times": ["r²SCAN+rVV10 relaxation, perturbation theory with a field and Allen–Feldman sums in our DFT code, 6 runs (99 to 102 atoms): 613 to 1,300 s each on 16 vCPUs (AMD EPYC)."]}